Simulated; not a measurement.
{"formula": "Mg5ZrAg6", "space_group": "Immm", "property": "electric field gradients and quadrupole couplings", "method": {"name": "r²SCAN", "program": "dft", "known_error": "In our tests on 74 crystals, 83 quadrupole couplings of various elements lay typically 10% from the measured ones, and within 25% four times in five, though small ones can be far off."}, "notes": ["The gradients are for atoms at rest. Vzz is the tensor's principal value of largest size. A coupling is the size of eQVzz/h, for the isotope's tabulated quadrupole moment Q (Stone, IAEA, INDC(NDS)-0833, 2021). A site's number counts its element's sites in the structure's order."], "caution": "Some of these results are doubtful; see the notes after them.", "structure": {"cell": {"a": 4.711, "b": 6.697, "c": 14.1}, "sites": [["Mg", "2a", 0, 0, 0], ["Mg", "4i", 0, 0, 0.3346], ["Mg", "4j", 0.5, 0, 0.1669], ["Zr", "2d", 0.5, 0, 0.5], ["Ag", "4h", 0, 0.2508, 0.5], ["Ag", "8l", 0, 0.2456, 0.1671]], "relaxed_in": "r²SCAN", "starting_structure": "a calculated one from the Alexandria database"}, "values": {"sites": {"Mg1": {"Vzz_1e21_V_per_m2": -1.37, "asymmetry": 0.35, "Vzz_axis": "along b", "isotope": "25Mg", "quadrupole_coupling_size_MHz": 6.59, "highest_NQR_line_MHz": 1.93}, "Mg2": {"Vzz_1e21_V_per_m2": -0.59, "asymmetry": 0.95, "Vzz_axis": "along c", "isotope": "25Mg", "quadrupole_coupling_size_MHz": 2.85, "highest_NQR_line_MHz": 0.761}, "Mg3": {"Vzz_1e21_V_per_m2": -0.25, "asymmetry": 0.57, "Vzz_axis": "along a", "isotope": "25Mg", "quadrupole_coupling_size_MHz": 1.22, "highest_NQR_line_MHz": 0.345}, "Zr": {"Vzz_1e21_V_per_m2": 2.88, "asymmetry": 0.9, "isotope": "91Zr", "quadrupole_coupling_size_MHz": 12.3, "highest_NQR_line_MHz": 3.3}, "Ag1": {"Vzz_1e21_V_per_m2": 0.82, "asymmetry": 0.31}, "Ag2": {"Vzz_1e21_V_per_m2": -0.7, "asymmetry": 0.46}}}, "ground_state": {"method": "r²SCAN", "program": "dft", "energy_above_hull_meV_per_atom": 59, "magnetic_order": "none"}, "notes_on_the_results": {"notes": ["At Zr, Ag1 and Ag2, a coarser mesh of k-points may change the gradient by up to a quarter, or by 0.04 × 10²¹ V/m² where it is small.", "Where the asymmetry is near 1, Vzz's sign and axis say little."]}, "run_times": {"this_property": ["r²SCAN single point with electric field gradients, 2 runs (12 atoms): 10 s (432 k-points) and 16 s (960 k-points) on 16 vCPUs (AMD EPYC)."]}}